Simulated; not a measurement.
{"formula": "Sr3Cu3Ga", "space_group": "C2/m", "property": "electric field gradients and quadrupole couplings", "method": {"name": "r²SCAN", "program": "dft", "known_error": "In our tests on 74 crystals, 83 quadrupole couplings of various elements lay typically 10% from the measured ones, and within 25% four times in five, though small ones can be far off."}, "notes": ["The gradients are for atoms at rest. Vzz is the tensor's principal value of largest size. A coupling is the size of eQVzz/h, for the isotope's tabulated quadrupole moment Q (Stone, IAEA, INDC(NDS)-0833, 2021). A site's number counts its element's sites in the structure's order."], "caution": "Some of these results are doubtful; see the notes after them.", "values": {"sites": {"Sr1": {"Vzz_1e21_V_per_m2": -3.82, "asymmetry": 0.76, "isotope": "87Sr", "quadrupole_coupling_size_MHz": 28.2, "highest_NQR_line_MHz": 4.47}, "Sr2": {"Vzz_1e21_V_per_m2": -2.8, "asymmetry": 0.87, "isotope": "87Sr", "quadrupole_coupling_size_MHz": 20.7, "highest_NQR_line_MHz": 3.22}, "Sr3": {"Vzz_1e21_V_per_m2": 4.07, "asymmetry": 0.45, "isotope": "87Sr", "quadrupole_coupling_size_MHz": 30.0, "highest_NQR_line_MHz": 4.92}, "Cu1": {"Vzz_1e21_V_per_m2": 4.76, "asymmetry": 0.55, "Vzz_axis": "at 69° to its shortest bond (to Ga)", "isotope": "63Cu", "quadrupole_coupling_size_MHz": 25.3, "highest_NQR_line_MHz": 13.3}, "Cu2": {"Vzz_1e21_V_per_m2": 3.5, "asymmetry": 0.99, "isotope": "63Cu", "quadrupole_coupling_size_MHz": 18.6, "highest_NQR_line_MHz": 10.7}, "Cu3": {"Vzz_1e21_V_per_m2": 3.74, "asymmetry": 0.92, "Vzz_axis": "along b", "isotope": "63Cu", "quadrupole_coupling_size_MHz": 19.9, "highest_NQR_line_MHz": 11.3}, "Ga": {"Vzz_1e21_V_per_m2": 2.81, "asymmetry": 0.87, "isotope": "69Ga", "quadrupole_coupling_size_MHz": 11.6, "highest_NQR_line_MHz": 6.5}}}, "structure": {"cell": {"a": 11.757, "b": 4.407, "c": 15.207, "beta": 110.5}, "sites": [["Sr", "4i", 0.0272, 0, 0.387], ["Sr", "4i", 0.1032, 0, 0.9224], ["Sr", "4i", 0.2441, 0, 0.2301], ["Cu", "4i", 0.301, 0, 0.464], ["Cu", "4i", 0.4158, 0, 0.9223], ["Cu", "4i", 0.4418, 0, 0.7669], ["Ga", "4i", 0.2559, 0, 0.6104]], "relaxed_in": "r²SCAN", "starting_structure": "a calculated one from the Alexandria database"}, "ground_state": {"method": "r²SCAN", "program": "dft", "energy_above_hull_meV_per_atom": 57, "magnetic_order": "none"}, "notes_on_the_results": {"notes": ["By Löwdin's projections, Cu1's d orbitals hold 9.73 electrons, and dxy + dx²−y² − (dxz + dyz)/2 − dz² is −0.05, with z along the axis of Vzz; Cu2's d orbitals hold 9.79 electrons, and dxy + dx²−y² − (dxz + dyz)/2 − dz² is 0.00, with z along the axis of Vzz; Cu3's d orbitals hold 9.77 electrons, and dxy + dx²−y² − (dxz + dyz)/2 − dz² is −0.01, with z along the axis of Vzz. These counts move charge from anions to cations, so they compare only between sites with like neighbours, and to about 0.03 electron. A positive imbalance makes Vzz more positive, but uneven p orbitals, which aren't counted, often outweigh it.", "At Sr1, Sr2, Sr3 and Ga, a coarser mesh of k-points may change the gradient by up to a quarter, or by 0.04 × 10²¹ V/m² where it is small.", "Where the asymmetry is near 1, Vzz's sign and axis say little."]}, "run_times": {"this_property": ["r²SCAN single point with electric field gradients, 2 runs (14 atoms): 35 s (288 k-points) and 77 s (540 k-points) on 16 vCPUs (Intel Xeon).", "r²SCAN single point (14 atoms, 288 k-points): 23 s on 16 vCPUs (AMD EPYC).", "Together these used 36 vCPU-minutes."]}}